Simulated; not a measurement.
{"formula": "K3CuMg2F9", "space_group": "C2/m", "property": "refractive index and optical absorption", "method": {"name": "r²SCAN by independent particles, moved to HSE06's gap, without excitons, local fields, phonons or spin–orbit coupling", "program": "dft", "known_error": "We have no test on magnets, and in our tests on 54 other crystals with direct gaps over 1.2 eV, it missed the refractive index measured below the gap by 3% on average."}, "notes": ["The onsets share the error of HSE06's gap. In our tests on 44 magnetic insulators of 3d metals, HSE06 missed the measured gap, mostly an edge of absorption, by 0.7 eV on average, and was usually too wide.", "The remaining notes are on the crystal's structure and ground state.", "r²SCAN can choose the wrong magnetic order, or give one to a crystal that really has none."], "caution": "Some of these results are doubtful; see the notes after them.", "values": {"refractive_index_at_long_wavelengths": 1.41, "electronic_permittivity": 1.99, "refractive_index_at_589_nm": 1.42, "refractive_index_at_589_nm_by_polarisation": {"at 34° from c": 1.41, "along b": 1.41, "at 36° from a": 1.43}, "birefringence_at_long_wavelengths": 0.014, "birefringence_at_589_nm": 0.015, "abbe_number": 120, "onset_of_direct_absorption_at_1_per_μm_eV": 5.37, "onset_above_band_gap_eV": 0.89, "onset_of_direct_absorption_at_10_per_μm_eV": 7.56, "direct_absorption_at_589_nm_per_μm": 0, "efficiency_of_an_ideal_solar_cell_0.5_μm_thick_by_direct_absorption_percent": 0.0}, "structure": {"cell": {"a": 9.711, "b": 5.702, "c": 6.932, "beta": 91.65}, "sites": [["K", "2a", 0, 0, 0], ["K", "4i", 0.3363, 0, 0.3365], ["Cu", "2c", 0, 0, 0.5], ["Mg", "4i", 0.3312, 0, 0.837], ["F", "2b", 0, 0.5, 0], ["F", "4e", 0.25, 0.25, 0], ["F", "4i", 0.1571, 0, 0.6696], ["F", "8j", 0.0914, 0.2564, 0.3307]], "relaxed_in": "r²SCAN", "starting_structure": "a calculated one from the Alexandria database"}, "ground_state": {"method": "r²SCAN", "program": "dft", "energy_above_hull_meV_per_atom": 17, "magnetic_order": "antiferromagnetic", "kind_of_order_is_decided_in_this_method": false}, "notes_on_the_results": {"notes": ["Every transition is moved up by 3.35 eV, which makes the least direct gap 4.49 eV, as in HSE06. That is also its band gap, to within 0.02 eV.", "The transition across r²SCAN's least direct gap is forbidden or nearly so: its Kane energy 2|p|²/m is under 0.01 eV. No transition at that point up to 3.0 eV higher has a mean Kane energy of 1 eV.", "Direct absorption that is under 1 per μm, but can still matter in a thick piece, begins at the least direct gap of 4.49 eV.", "Some polarisation reaches 1 per μm at 5.21 eV, but from 6.43 to 7.20 eV none does, and only at 7.42 eV do they all. The first polarisation lies along b and the last at 40° from a, 90° apart. In between, the strongest absorption falls back to 0.00 per μm, at 5.65 eV.", "Up to 11 eV, the mean ε₂, smoothed by 0.1 eV, has peaks of 0.33 at 7.6 eV and 0.56 at 9.4 eV.", "The shift exceeds the gap that it corrects, so the strength of the absorption near the edge is uncertain. Where that absorption is strong, the index is uncertain too, even at long wavelengths. In a magnet one shift for all transitions is crude, and those within an ion's own shell, which colour many such crystals, are missing.", "A weaker band lies below the main absorption, and the onset at 1 per μm may be either's.", "The remaining notes are on the crystal's structure and ground state.", "The crystal's relaxation began in space group P-3m1 with 15 atoms in the primitive cell, and didn't keep that symmetry.", "The magnetic order is undecided, since the lowest states are too close to rank with confidence.", "The gap depends on the order: in r²SCAN and on the same k-points, another state, with a net moment of 1.0 μB per formula unit, has a gap that is 0.10 eV narrower.", "Without a U, the gap in r²SCAN of a compound with moments on an open d shell can be several times too narrow."]}, "run_times": {"this_property": ["HSE06 single point with band energies (30 atoms, 30 k-points, bands at 6 k-points, spin-polarised): 50 s on 16 vCPUs (AMD EPYC).", "r²SCAN single point with independent-particle optics (30 atoms, 108 k-points, 214 bands, k·p interpolation between the k-points, spin-polarised): 2.7 min on 16 vCPUs (Intel Xeon).", "r²SCAN single point with independent-particle optics (30 atoms, 108 k-points, 1 k-point for the optics, 38 empty bands, spin-polarised): 39 s on 16 vCPUs (AMD EPYC).", "Together these used 67 vCPU-minutes."]}}